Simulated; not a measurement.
{"formula": "Cs2NaYCl6", "space_group": "Fm-3m", "property": "lattice thermal conductivity", "of": {"temperature_K": 300}, "method": {"name": "the phonons' Boltzmann equation with three-phonon, four-phonon and isotope scattering, and wave-like tunnelling between branches, on forces from r²SCAN+rVV10", "program": "The DFT code, phono3py 4.13 and FourPhonon 1.3, with our own scripts for the force constants", "known_error": "In our tests near 300 K, some in PBEsol, crystals that were too anharmonic for this method or had imaginary modes came out at 0.3 to 4 times the measured value."}, "notes": ["Wavevectors q are in the reciprocal axes of the conventional cell.", "The remaining notes are on the crystal's structure and ground state.", "The gap of a halide in r²SCAN+rVV10 is typically 25 to 35% too narrow, by our tests."], "caution": "Some of these results are doubtful; see the notes after them.", "values": {"conductivity_W_per_m_K": null}, "structure": {"cell": {"a": 10.64}, "sites": [["Cs", "8c", 0.25, 0.25, 0.25], ["Na", "4a", 0, 0, 0], ["Y", "4b", 0.5, 0.5, 0.5], ["Cl", "24e", 0.254, 0, 0]], "relaxed_in": "r²SCAN+rVV10", "starting_structure": "a measured one from the Crystallography Open Database"}, "ground_state": {"method": "r²SCAN+rVV10", "program": "dft", "energy_above_hull_meV_per_atom": 0, "magnetic_order": "none"}, "notes_on_the_results": {"notes": ["The conductivity isn't settled, since at 300 K the calculated widths of its phonons are on average 15.2% of their frequencies, counting none as over 100%, and we trust this perturbation theory only up to 8%. Without four-phonon scattering, whose calculated rates are unsure once they are so high, the mean width would be 7.8%. The fitted force constants give no imaginary phonon.", "The solution itself came to 0.47 W/(m K), as a mean over directions. That and the figures below may be far off, and count as no values. In our tests, crystals that were too anharmonic mostly came out at 0.4 to 0.9 times their measured conductivities, but CuI at 4 times. The force constants were fitted to the forces in 52 randomly displaced supercells, with Born charges found by perturbation theory with r²SCAN.", "The heat capacity is 1.32 MJ/(m³ K). In displacements as large as classical thermal motion's, the cubic forces are 26% of the harmonic ones. The strongest bonds set that figure, which says little of a loosely held atom. Over all the modes, most of which carry little heat, the phonons' widths are on average 15.2% of their frequencies, and would be 7.8% without four-phonon scattering. Four-phonon collisions make 36% of the scattering of those that carry the heat.", "Half of the heat is carried by phonons below 61 cm⁻¹, and nine tenths below 243, in a spectrum that reaches 314 and whose widest gap runs from 201 to 234. Half is carried by free paths of over 1.1 nm, in modes that hold 5.7% of the heat capacity. Half is carried by phonons that are faster than 1.6 km/s, and half by those that live longer than 0.61 ps. These medians follow whichever modes still carry the heat, so more scattering can raise them.", "By frequency, in steps of 50 cm⁻¹ from zero, the shares of the heat are 45, 12, 10, 21, 2 and 7%, with 2% above 300. By branch, counted from the lowest at each wavevector, the first 6 carry 15, 18, 5, 4, 1 and 1%, and the other 24 together 56%.", "These are the 8 modes with the largest shares of the heat on this mesh of 729 wavevectors, each with its number of equivalent wavevectors, its frequency, speed and lifetime, and their joint share: branch 2 at q = (1/9, 1/9, 1/9), ×8, 13 cm⁻¹, 2.1 km/s, 9.4 ps, 4.0%; branch 1 at q = (1/9, 1/9, 1/9), ×8, 13 cm⁻¹, 2.1 km/s, 9.4 ps, 4.0%; branch 3 at q = (1/9, 1/9, 1/9), ×8, 20 cm⁻¹, 3.2 km/s, 3.5 ps, 3.4%; branch 2 at q = (1/3, 1/9, 1/9), ×24, 23 cm⁻¹, 1.8 km/s, 4.0 ps, 2.7%; branch 1 at q = (1/3, 1/9, 1/9), ×24, 22 cm⁻¹, 1.7 km/s, 3.9 ps, 2.3%; branch 2 at q = (2/9, 2/9, 0), ×12, 22 cm⁻¹, 1.8 km/s, 5.9 ps, 2.2%; branch 1 at q = (2/9, 2/9, 0), ×12, 18 cm⁻¹, 1.7 km/s, 4.4 ps, 1.4%; branch 4 at q = (1/3, 1/9, 1/9), ×24, 37 cm⁻¹, 2.2 km/s, 1.4 ps, 1.4%. The modes nearest Γ also stand for the longer waves that the mesh misses, so their shares, and those of the lowest frequencies, depend on the mesh. The four-phonon rates are sampled at random, so the lifetime and share of a mode that is scattered mostly that way can be far off.", "It would be 62% higher without four-phonon scattering, 1% higher with one isotope of each element, and 1% lower by relaxation times, which treat every collision as resisting the flow. Tunnelling between modes gives 39% of it, or 0.18 W/(m K), which is left out of the shares of the heat above. Our own correction for the longest sound waves, which phono3py's mesh samples poorly, gives 5% of the conductivity. In grains of 100 nm, whose walls scatter every phonon, it is 0.46 W/(m K), or 98% as much. That includes 0.18 W/(m K) of tunnelling, which was calculated again with the walls' scattering added to the modes' widths. Of the heat in those grains, tunnelling aside, half is carried below 63 cm⁻¹ and nine tenths below 247, and the lowest three branches carry 36%. Tunnelling isn't calculated again for the mean values without four-phonon scattering and with one isotope of each element, but is held at 0.18 W/(m K).", "By the fitted force constants, the lowest optical mode at Γ is 23 cm⁻¹, with 100% of its kinetic energy on Cl; and the lowest mode of the waves that double the cell, at X, is 27 cm⁻¹, moving the atoms mostly across the wavevector, with 100% of its kinetic energy on Cl. Under 40 cm⁻¹ the fit can be off by tens of cm⁻¹, and can hide a weak instability. A mode can be low because its atoms are heavy, so these shares needn't show which atom is held most loosely.", "At 300 K its phonons are strongly damped. Heat then also shifts their frequencies, which is left out, and can change the value by a third or more.", "A separate calculation of its harmonic spectrum, by frozen waves, found no imaginary mode at its own wavevectors."]}, "run_times": {"this_property": ["Drawing of randomly displaced supercells: 1 s on 4 vCPUs (Intel Xeon).", "r²SCAN+rVV10 single point, 38 runs: from 13 s (30 atoms, 4 k-points) to 25 s (50 atoms, 2 k-points) on 4 vCPUs (AMD EPYC), summing to 12 min.", "r²SCAN+rVV10 single point, 18 runs: from 7 s (40 atoms, 4 k-points) to 15 s (50 atoms, 4 k-points) on 16 vCPUs (AMD EPYC), summing to 2.8 min.", "r²SCAN DFPT permittivity and Born charges with their ground state (10 atoms, 3×3×3 k-mesh, further k-points of its own for the field's response): 16 s on 4 vCPUs (AMD EPYC).", "phono3py and FourPhonon, phonon Boltzmann transport with three-phonon scattering and randomly sampled four-phonon processes, after a fit of force constants to given forces (10 atoms, 729 three-phonon q-points): 52 s on 16 vCPUs (AMD EPYC).", "Together these used 1.8 vCPU-hours."]}}